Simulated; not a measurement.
{"material": "amorphous As₁₁Te₈₉", "nominal_atomic_percent": {"As": 11.0, "Te": 89.0}, "how_its_cells_were_made": "A learned potential (a NEP) cooled 6 melts of about 100 atoms (starting temperature 1200 K) at 0.7 to 2.1 K/ps, under 0.3 GPa, and another, PET-MAD, annealed them. VASP, in r²SCAN+rVV10 without spin, then relaxed each glass's atoms and volume at 0 K. The melts were cooled under a load, which was chosen to bring six trial glasses near their measured densities. So fast a quench leaves more disorder than a real glass has, and the composition may really crystallise or unmix.", "cell": "Number 1 of 6. One cell's values scatter about the glass's.", "atoms_in_the_cell": {"As": 12, "Te": 92}, "structure": {"method": "A learned potential's quench, last relaxed in r²SCAN+rVV10 by our DFT code.", "cubic_cell_side_angstrom": 15.524, "positions_angstrom": {"As": [[11.41, 9.16, 7.36], [12.25, 9.35, 12.11], [9.78, 7.22, 7.23], [1.86, 13.1, 5.49], [8.88, 3.14, 13.44], [8.35, 3.15, 9.62], [10.08, 7.5, 1.19], [14.48, 0.83, 12.64], [11.35, 2.93, 13.81], [9.89, 12.02, 9.71], [11.45, 14.95, 2.72], [2.32, 6.31, 13.17]], "Te": [[6.6, 14.44, 13.97], [8.01, 13.69, 2.06], [8.35, 0.96, 12.02], [12.98, 11.4, 10.63], [5.77, 2.67, 6.62], [5.19, 12.82, 4.58], [4.28, 10.89, 9.46], [15.1, 9.88, 9.46], [7.27, 4.91, 7.94], [8.3, 9.57, 10.91], [12.15, 8.99, 0.6], [14.45, 4.87, 13.87], [13.95, 4.27, 9.92], [4.72, 5.05, 9.4], [4.01, 14.85, 10.51], [6.04, 11.65, 11.47], [14.37, 2.13, 15.51], [8.39, 4.16, 1.11], [11.9, 5.18, 12.51], [10.74, 8.04, 10.35], [3.49, 14.72, 1.98], [11.81, 1.95, 3.5], [0.26, 3.52, 7.91], [5.76, 7.23, 10.87], [9.56, 1.28, 5.67], [1.97, 10.72, 6.5], [4.79, 5.47, 13.56], [11.93, 1.15, 11.95], [5.33, 12.75, 0.31], [1.68, 5.65, 1.65], [11.4, 14.76, 6.48], [15.26, 14.3, 6.53], [2.02, 7.88, 9.34], [1.89, 5.24, 10.79], [1.88, 2.57, 12.63], [11.18, 5.1, 1.14], [6.74, 10.48, 4.97], [11.65, 3.45, 8.69], [9.47, 10.68, 13.47], [1.92, 2.59, 15.46], [6.67, 8.66, 8.6], [13.88, 12.01, 7.21], [15.36, 3.74, 3.7], [15.02, 10.35, 5.23], [11.05, 14.48, 9.15], [8.95, 4.98, 11.5], [4.9, 2.74, 0.01], [1.61, 10.98, 0.42], [1.17, 8.13, 3.08], [6.63, 9.01, 14.93], [2.26, 12.73, 10.32], [14.46, 7.95, 11.42], [1.63, 7.3, 6.66], [1.45, 0.69, 3.52], [4.37, 0.43, 13.16], [7.61, 13.39, 9.95], [15.42, 15.22, 1.02], [10.18, 11.03, 1.13], [15.13, 15.34, 10.16], [3.97, 13.97, 6.85], [11.39, 5.18, 6.53], [8.79, 7.41, 14.38], [3.49, 9.59, 2.47], [14.06, 6.24, 4.02], [13.68, 13.61, 2.51], [3.16, 1.42, 5.75], [10.34, 13.27, 12.84], [4.68, 7.2, 0.25], [6.75, 6.25, 4.4], [7.63, 3.61, 3.72], [13.93, 6.43, 0.58], [13.76, 2.34, 5.49], [0.37, 9.38, 13.76], [10.9, 0.21, 0.3], [9.16, 7.63, 4.69], [12.49, 12.92, 14.64], [2.78, 8.81, 12.47], [5.29, 1.23, 2.34], [3.16, 4.3, 5.6], [10.82, 11.73, 3.83], [14.67, 13.76, 13.18], [7.49, 0.59, 7.6], [8.36, 0.94, 1.25], [4.76, 8.64, 4.97], [1.62, 1.51, 9.42], [3.13, 12.3, 14.07], [7.48, 14.6, 4.71], [12.06, 9.4, 4.62], [4.0, 4.88, 3.0], [14.4, 6.52, 6.75], [6.17, 2.43, 10.96], [9.53, 10.97, 7.31]]}}, "density": {"method": "The volume that VASP's r²SCAN+rVV10 gave after the learned potential's quench.", "known_error": "It was about 4% under the measured density in 32 chalcogenide glasses and films.", "g_per_cm3": 5.61}, "thermal_conductivity": {"method": "Calculated by the harmonic theory of Allen and Feldman, in r²SCAN+rVV10 without spin, by our plane-wave PAW DFT code. That relaxed the cell's atoms again at its volume, to 0.003 eV/Å, and found its force constants by perturbation theory, at 300 eV and Γ. They were interpolated to 4×4×4 wavevectors. The long-ranged forces of the Born charges are left out in this cell, where the filled and empty levels at that k-point, which may be a defect's, lie within 0.5 eV, and the levels there are smeared by 0.05 eV. A mode's diffusivity sums its couplings to the others by the heat flux, and we gave that sum's delta function a Gaussian's standard deviation of 0.25 meV, which is four spacings of the lower half of the modes. The modes have Bose–Einstein statistics, and the structure is frozen at every temperature. Anharmonicity, the long free paths of sound waves, any electrons' heat and a film's interfaces are left out.", "known_error": "It usually reads low, and it failed its check on changes. For about 35 chalcogenide glasses and films at room temperature, it gave a median of about 0.75 of the measured value, and 0.6 to 1.15 for eight in ten. Most bulk selenides read about 0.7, as did Ge₂Sb₂Te₅, the best-measured film, while one laboratory's films and two Te-rich glasses mostly read high. It followed the changes among bulk Ge–Ga–Se glasses, but among like tellurides it did worse than assuming none. Other temperatures are unchecked, and many such glasses soften or crystallise below 600 K.", "at_300_k_w_per_m_k": 0.134, "along_x_y_and_z_at_300_k_w_per_m_k": [0.149, 0.132, 0.123], "by_temperature_w_per_m_k": {"100 K": 0.128, "150 K": 0.132, "200 K": 0.133, "250 K": 0.134, "300 K": 0.134, "400 K": 0.135, "500 K": 0.135, "600 K": 0.135}}, "notes_on_the_results": {"remarks": ["1 of the 6 melts showed Bragg peaks at first, and ended amorphous only when cooled again, faster."]}, "run_times": ["r²SCAN+rVV10 relaxation, perturbation theory and Allen–Feldman sums in our DFT code (104 atoms): 3,639 s on 16 vCPUs (AMD EPYC)."]}